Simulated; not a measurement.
{"formula": "Mg3Ir3Si8", "space_group": "F-43m", "property": "Mössbauer parameters", "of": {"nucleus": "193Ir"}, "method": {"name": "r²SCAN", "program": "dft", "known_error": "These runs use's own PAW data, which differ from the ground state's."}, "notes": ["Spin–orbit coupling is left out, which can move the gradients at and beside Ir. In our tests it moved some heavy elements' by next to nothing, and Bi's in Bi₂Se₃ by over half."], "structure": {"cell": {"a": 12.202}, "sites": [["Mg", "4a", 0, 0, 0], ["Mg", "4c", 0.25, 0.25, 0.25], ["Mg", "16e", 0.6495, 0.6495, 0.6495], ["Ir", "24f", 0.2552, 0, 0], ["Si", "16e", 0.4265, 0.4265, 0.4265], ["Si", "48h", 0.18, 0.18, 0.0302]], "relaxed_in": "r²SCAN", "starting_structure": "a calculated one from the Materials Project"}, "values": {"sites": {"Ir": {"isomer_shift_mm_per_s": 0.65, "quadrupole_splitting_mm_per_s": 0.96, "Vzz_1e21_V_per_m2": 5.69, "asymmetry": 0.79, "Vzz_axis": "along ⟨110⟩"}}}, "ground_state": {"method": "r²SCAN", "program": "dft", "energy_above_hull_meV_per_atom": 3, "magnetic_order": "none"}, "notes_on_the_results": {"notes": ["The parameters are for atoms at rest. Velocities are for the γ ray of 73 keV. The splitting has the sign of eQVzz, for the ground level's tabulated quadrupole moment Q of +751 mb (Stone, IAEA, INDC(NDS)-0833, 2021).", "At Ir, a coarser mesh of k-points changes the quadrupole splitting by 0.13 mm/s.", "By Löwdin's projections in the DFT code, Ir's d orbitals hold 8.22 electrons, and dxy + dx²−y² − (dxz + dyz)/2 − dz² is −0.15, with z along the axis of Vzz. These counts move charge from anions to cations, so they compare only between sites with like neighbours, and to about 0.03 electron. A positive imbalance makes Vzz more positive, but uneven p orbitals, which aren't counted, often outweigh it.", "The isomer shift is against Ir metal, from the density at the nucleus by a straight line that is fitted to the measured shifts of 7 sites. So few sites make the known error itself unsure, and five of them are complex ions, which we calculated in salts of our own choice.", "The remaining notes are on the crystal's structure and ground state.", "The ground state's Fermi level lies about 0.4 eV below a gap of about 0.5 eV, with 2 holes between them for every 28 atoms."]}, "run_times": {"this_property": ["r²SCAN single point with electric field gradients (28 atoms, 6×6×6 k-mesh): 68 s on 4 vCPUs (Intel Xeon).", "r²SCAN single point with electric field gradients on a coarser k-mesh as a check (28 atoms, 5×5×5 k-mesh): 16 s on 4 vCPUs (Intel Xeon).", "r²SCAN single point (28 atoms, 6×6×6 k-mesh): 21 s on 16 vCPUs (AMD EPYC).", "Together these used 11 vCPU-minutes."]}}